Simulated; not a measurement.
{"formula": "Sn3WO6", "space_group": "C2/c", "property": "band gap under pressure", "method": {"name": "r²SCAN+rVV10, from cells of slightly less and more volume with the shape and atoms relaxed, at 0 K", "program": "dft", "known_error": "In our tests of r²SCAN on nine mostly stiff crystals without moments, the gap's dE/d ln V was on average 1.0 eV from the measured one and its dE/dP 7 meV per GPa, though a soft crystal's error per GPa can be many times that."}, "notes": ["Its molecules, chains or layers are only weakly bound to one another, so the modulus, and any slope per GPa, is rough.", "The slopes leave out spin–orbit coupling, which can change them.", "The remaining notes are on the crystal's structure and ground state.", "The gap in r²SCAN+rVV10 is typically 20 to 30% too narrow, by our tests."], "structure": {"cell": {"a": 12.684, "b": 8.04, "c": 13.693, "beta": 111.49}, "sites": [["Sn", "8f", 0.0733, 0.1262, 0.1171], ["Sn", "8f", 0.1624, 0.4364, 0.3721], ["Sn", "8f", 0.1668, 0.1494, 0.8844], ["W", "8f", 0.0792, 0.3689, 0.5913], ["O", "8f", 0.0441, 0.1453, 0.5432], ["O", "8f", 0.0455, 0.4004, 0.0796], ["O", "8f", 0.0634, 0.3568, 0.8799], ["O", "8f", 0.1707, 0.3417, 0.722], ["O", "8f", 0.1869, 0.3926, 0.5307], ["O", "8f", 0.2101, 0.1407, 0.0596]], "relaxed_in": "r²SCAN+rVV10", "starting_structure": "a calculated one from the Materials Project"}, "values": {"gap_slope_with_pressure_meV_per_GPa": -95.7, "gap_slope_with_log_volume_eV": 3.05, "least_direct_gap_slope_with_log_volume_eV": 2.87, "hydrostatic_bulk_modulus_GPa": 31.9}, "ground_state": {"method": "r²SCAN+rVV10", "program": "dft", "energy_above_hull_meV_per_atom": 35, "band_gap_eV": 2.09, "band_gap_with_spin_orbit_eV": 2.07, "magnetic_order": "none"}, "notes_on_the_results": {"notes": ["With 2% less and more volume (steps of 0.02 in ln V), and the shape and atoms relaxed, the pressure changes by +0.67 and −0.60 GPa, which is a bulk modulus of 31.9 GPa. Each 1% of volume changes a by 0.50%, b by 0.11% and c by 0.36%, and the angles too.", "The r²SCAN+rVV10 gap changes by −61 meV when squeezed and by +61 meV when stretched, so dE/d ln V is 3.05 eV and dE/dP is −95.7 meV per GPa.", "The least direct gap changes by −57 meV when squeezed and by +57 meV when stretched, so its dE/d ln V is 2.87 eV and its dE/dP is −89.9 meV per GPa."]}, "run_times": {"this_property": ["r²SCAN+rVV10 relaxation in a fixed cell, 9 runs (40 atoms, 60 k-points): from 23 s (1 step) to 3.8 min (7 steps) on 16 vCPUs, summing to 12 min.", "r²SCAN+rVV10 single point with band energies, 3 runs (40 atoms, 18 k-points): from 18 s (bands at 31 k-points) to 20 s (bands at 30 k-points) on 16 vCPUs (AMD EPYC), summing to 57 s.", "Together these used 3.3 vCPU-hours."]}}